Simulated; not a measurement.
{"material": "amorphous Al₆₉Hf₃₁ oxynitride with 20% N", "family": "amorphous high-κ oxides", "design": {"base": "Al", "second": "Hf", "second_percent": 31, "third": null, "third_percent": 0, "fourth": null, "fourth_percent": 0, "nitrogen": 20}, "nominal_atomic_percent": {"Al": 27.55, "Hf": 12.38, "N": 12.01, "O": 48.06}, "method": "One cell of this glass, which learned potentials quenched from the melt and DFT then relaxed. One cell's values scatter about the glass's. Springs kept the hot anions from pairing. So fast a quench leaves more disorder than a real glass has, and the composition may really crystallise or unmix. VASP then calculated the cells in r²SCAN+rVV10 at one k-point, without spin. A cell counts as relaxed if no force is over 0.15 eV/Å. A learned potential proposes how the ions follow a strain or a field, and directions in which it slides are pinned. That can leave one cell's modulus a fifth too high. The moduli are Voigt's averages, an upper bound. Neighbours are counted within 1.32 times the cation's usual distance to its three nearest anions, and their means are over the cations. The mean bond length averages each kind of bond's median. The formation energy is from the elements' crystals and molecules, whose runs had their own cutoff and k-meshes, with no correction. The electrons' responses are plain r²SCAN's. The spectrum is of independent electrons on a finer mesh, with the empty bands raised by HSE06's shift. Tauc's line is fitted where α is 30,000 to 200,000 per cm, and no gap is given where it ends well below the cells' lowest transitions. The index is at 633 nm, from ε∞ in a finite field, with that spectrum's dispersion.", "check_against_measurements": {"summary": "Against measurements on dense films and bulk glasses of oxides and oxynitrides, this method's mean error, and its root-mean-square error in a change, were: density 1% low and 5% (45 cases); Young's modulus 18% low and 21% (29 cases); index 1% high and 3% (34 cases); dielectric constant κ 3% low and 37% (76 cases); Tauc gap 13% low and 23% (31 cases, and 1 with no value). Over amorphous materials of all sorts, they were 1% high and 2% for 50 bond lengths, and 1% high and 13% for 53 coordination numbers. No formation energy or thermal conductivity was compared.", "properties": {"density": {"bar": "met", "least_change_taken_as_resolved": "12%"}, "Young's modulus": {"bar": "missed, with an error in a change of 21% (23% among films), against a bar of 11% and 64% for predicting no change", "least_change_taken_as_resolved": "26%"}, "refractive index": {"bar": "missed, with an error in a change of 4.1% among films, against a bar of 3.5% and 19% for predicting no change", "least_change_taken_as_resolved": "7%"}, "dielectric constant κ": {"bar": "missed, with an error in a change of 37% (45% among films), against a bar of 15% and 90% for predicting no change", "least_change_taken_as_resolved": "57%"}, "Tauc gap": {"bar": "missed, with an error in a change of 23%, against a bar of 9% and 39% for predicting no change", "least_change_taken_as_resolved": "26%"}, "mean bond length": {"bar": "missed, with an error in a change of 2.7% among films, against a bar of 2% and 22% for predicting no change", "least_change_taken_as_resolved": "4%"}, "mean coordination number": {"bar": "missed, with an error in a change of 13% (15% among films), against a bar of 10% and 69% for predicting no change", "least_change_taken_as_resolved": "17%"}}}, "atoms_in_the_cell": {"Al": 28, "Hf": 12, "N": 12, "O": 48}, "density_g_per_cm3": 5.626, "youngs_modulus_gpa": 151.91, "mean_coordination": 4.925, "mean_bond_length_angstrom": 1.939, "formation_energy_ev_per_atom": -2.937, "static_dielectric_constant": 14.046, "refractive_index": 1.951, "tauc_gap_ev": 4.65, "bulk_modulus_gpa": 126.946, "shear_modulus_gpa": 58.402, "electronic_dielectric_constant": 3.696, "hse06_gap_between_levels_at_gamma_ev": 4.394, "failures": [], "structure_from_the_learned_potential": {"cubic_cell_side_angstrom": 10.427, "positions_angstrom": {"Al": [[1.705, 8.657, 0.498], [10.355, 7.593, 4.13], [5.089, 8.554, 0.611], [0.362, 5.022, 7.694], [5.45, 6.772, 7.72], [10.004, 2.88, 1.825], [7.915, 8.853, 5.764], [1.391, 5.794, 2.47], [3.814, 9.42, 9.057], [8.455, 1.603, 4.751], [1.012, 0.531, 9.11], [5.208, 8.989, 6.249], [8.433, 3.678, 6.25], [7.971, 6.297, 6.383], [7.051, 4.431, 9.007], [1.66, 3.554, 10.297], [3.401, 6.243, 0.135], [5.171, 1.601, 2.747], [7.451, 6.624, 0.833], [3.685, 4.905, 8.386], [0.89, 10.372, 3.067], [8.476, 5.247, 3.473], [7.623, 0.956, 0.694], [2.317, 9.487, 6.026], [9.377, 2.59, 9.299], [2.228, 1.475, 1.445], [10.395, 1.104, 6.584], [8.341, 9.718, 2.978]], "Hf": [[3.904, 4.144, 3.233], [7.08, 3.678, 1.468], [7.479, 0.96, 7.518], [3.689, 1.755, 6.871], [0.09, 8.203, 7.423], [5.921, 7.017, 3.908], [10.271, 5.834, 0.043], [2.895, 6.319, 5.311], [4.707, 1.788, 9.778], [8.761, 9.072, 9.856], [1.406, 3.266, 5.176], [3.625, 9.369, 3.271]], "N": [[0.41, 9.25, 9.686], [9.418, 7.603, 5.743], [2.902, 0.564, 8.736], [4.548, 5.624, 4.343], [9.858, 2.647, 5.434], [9.812, 1.189, 8.287], [8.665, 2.448, 0.586], [0.643, 4.343, 1.287], [7.04, 5.824, 2.414], [2.15, 10.0, 1.76], [3.384, 8.071, 10.32], [6.477, 7.453, 6.029]], "O": [[6.623, 10.024, 6.323], [9.961, 6.14, 3.194], [2.35, 5.104, 9.56], [1.972, 10.057, 4.412], [3.267, 5.436, 1.732], [0.169, 3.941, 9.106], [9.222, 5.08, 7.017], [1.971, 7.814, 6.5], [8.559, 8.695, 7.913], [1.696, 7.243, 3.792], [9.037, 7.352, 0.531], [8.721, 3.64, 2.841], [8.206, 9.837, 1.263], [5.748, 3.265, 3.001], [5.535, 1.432, 7.933], [10.03, 9.204, 3.304], [7.471, 8.599, 3.946], [4.003, 5.922, 7.014], [0.299, 6.532, 8.598], [1.194, 6.986, 1.047], [8.05, 0.988, 3.221], [3.442, 2.006, 2.683], [7.489, 0.314, 9.474], [5.106, 0.104, 3.545], [8.039, 5.123, 10.371], [6.876, 5.684, 7.815], [3.828, 3.215, 8.253], [6.574, 7.864, 0.014], [4.913, 10.18, 10.325], [7.99, 3.142, 8.189], [6.055, 1.596, 1.2], [4.793, 5.871, 9.399], [7.293, 2.335, 5.868], [3.481, 2.948, 5.169], [0.857, 9.98, 6.862], [7.807, 5.043, 5.084], [1.957, 4.709, 3.844], [4.797, 8.454, 7.911], [1.571, 4.85, 6.442], [4.929, 8.09, 2.326], [0.685, 1.708, 2.717], [3.883, 10.263, 6.214], [5.999, 3.522, 10.083], [8.927, 0.177, 5.789], [0.953, 1.812, 0.069], [3.177, 2.673, 0.355], [4.131, 8.169, 4.908], [1.664, 1.867, 6.589]]}}, "structure_relaxed_by_dft": {"cubic_cell_side_angstrom": 10.42, "positions_angstrom": {"Al": [[1.692, 8.645, 0.49], [10.354, 7.593, 4.134], [5.087, 8.539, 0.591], [0.362, 5.008, 7.682], [5.447, 6.773, 7.723], [9.997, 2.879, 1.829], [7.923, 8.856, 5.798], [1.388, 5.792, 2.472], [3.802, 9.418, 9.045], [8.441, 1.611, 4.743], [1.003, 0.539, 9.106], [5.209, 8.984, 6.245], [8.411, 3.687, 6.24], [7.978, 6.307, 6.395], [7.043, 4.429, 9.005], [1.659, 3.549, 10.299], [3.384, 6.242, 0.139], [5.189, 1.594, 2.761], [7.456, 6.628, 0.826], [3.677, 4.9, 8.381], [0.897, 10.364, 3.067], [8.468, 5.251, 3.467], [7.618, 0.945, 0.713], [2.315, 9.484, 6.021], [9.359, 2.587, 9.296], [2.235, 1.468, 1.447], [10.388, 1.111, 6.575], [8.336, 9.703, 2.986]], "Hf": [[3.904, 4.13, 3.228], [7.076, 3.676, 1.464], [7.479, 0.964, 7.513], [3.692, 1.757, 6.859], [0.11, 8.211, 7.441], [5.923, 7.013, 3.92], [10.275, 5.82, 0.032], [2.887, 6.296, 5.316], [4.698, 1.778, 9.777], [8.724, 9.061, 9.838], [1.394, 3.247, 5.144], [3.634, 9.358, 3.267]], "N": [[0.4, 9.227, 9.652], [9.421, 7.594, 5.753], [2.899, 0.577, 8.73], [4.537, 5.623, 4.336], [9.842, 2.656, 5.441], [9.804, 1.191, 8.28], [8.661, 2.437, 0.59], [0.645, 4.339, 1.293], [7.031, 5.828, 2.407], [2.143, 9.989, 1.748], [3.372, 8.07, 10.302], [6.464, 7.449, 6.042]], "O": [[6.615, 10.029, 6.318], [9.957, 6.14, 3.193], [2.342, 5.098, 9.557], [1.981, 10.048, 4.403], [3.26, 5.437, 1.731], [0.165, 3.933, 9.101], [9.214, 5.07, 7.015], [1.971, 7.811, 6.5], [8.538, 8.721, 7.877], [1.703, 7.242, 3.783], [9.042, 7.341, 0.51], [8.713, 3.641, 2.841], [8.198, 9.812, 1.267], [5.752, 3.266, 3.002], [5.533, 1.438, 7.935], [10.028, 9.198, 3.302], [7.471, 8.59, 3.963], [4.008, 5.914, 7.009], [0.307, 6.52, 8.583], [1.197, 6.976, 1.041], [8.043, 0.986, 3.208], [3.456, 1.972, 2.684], [7.486, 0.327, 9.477], [5.135, 0.088, 3.55], [8.037, 5.11, 10.374], [6.885, 5.696, 7.83], [3.814, 3.208, 8.252], [6.587, 7.871, 10.411], [4.905, 10.171, 10.322], [7.973, 3.137, 8.187], [6.053, 1.595, 1.201], [4.778, 5.879, 9.395], [7.278, 2.343, 5.86], [3.482, 2.948, 5.148], [0.855, 9.982, 6.848], [7.793, 5.064, 5.078], [1.96, 4.71, 3.846], [4.791, 8.453, 7.908], [1.566, 4.827, 6.434], [4.932, 8.082, 2.308], [0.69, 1.715, 2.739], [3.882, 10.256, 6.213], [5.99, 3.525, 10.085], [8.922, 0.187, 5.779], [0.955, 1.808, 0.084], [3.18, 2.684, 0.368], [4.139, 8.166, 4.9], [1.662, 1.861, 6.56]]}}, "run_times": ["melt and quench on the learned potential PET-MAD-S 1.6 (with VASP's single points, to correct its pressure), 6 runs (98 to 103 atoms): 4,759 to 5,747 s each on 4 vCPUs (AMD EPYC).", "r²SCAN+rVV10 relaxation in VASP, 6 runs (98 to 103 atoms): 268 to 468 s each on 16 vCPUs (AMD EPYC, Intel Xeon).", "r²SCAN response to a field in VASP, 4 runs (98 to 103 atoms): 546 to 1,296 s each on 16 vCPUs (AMD EPYC, Intel Xeon).", "r²SCAN+rVV10 force constants in VASP, 4 runs (98 to 103 atoms): 387 to 667 s each on 16 vCPUs (AMD EPYC, Intel Xeon).", "r²SCAN+rVV10 elastic constants in VASP, 6 runs (98 to 103 atoms): 617 to 2,354 s each on 16 vCPUs (AMD EPYC, Intel Xeon).", "HSE06 levels in VASP, 4 runs (98 to 103 atoms): 133 to 279 s each on 16 vCPUs (AMD EPYC, Intel Xeon).", "r²SCAN optical spectrum in VASP, 4 runs (98 to 103 atoms): 444 to 706 s each on 16 vCPUs (AMD EPYC, Intel Xeon)."]}